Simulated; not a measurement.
{"formula": "Co2ZnSn", "space_group": "Fm-3m", "property": "orbital make-up of the electronic states", "method": {"name": "r²SCAN, with Löwdin's projections of the states", "program": "our DFT code", "known_error": "In our tests on 61 crystals, our DFT code and VASP agreed within 0.05 eV on a centre and 1 point on a share nine times in ten, but another choice of orbitals often changes a share by 10 to 60% of itself, and typically moves a centre by 0.1 eV, or by 0.3 for an early metal's d and 0.7 for a metal's p."}, "notes": ["Our DFT code projects the states on free atoms' orbitals, made orthogonal by Löwdin's method, and our own script averages over energy, so counts and shares are approximate.", "A shell's centre is the mean energy of the middle 80% of its filled states, over all its element's atoms, and its marks are the means around their 10% and 90% points. Its count includes its share of the bonds, so a formally empty shell has one too.", "In our tests against measurement (in arXiv:1505.05245 and arXiv:2007.11150), r²SCAN put the d states of Zn and Cd 1.6 to 3.2 eV too high.", "Energies are from the Fermi level, and states are counted down to −12 eV, or −17 for Zn 3d, Sn 5s and Sn 5p. A shell may have gaps between its marks, so its centre is a mean and needn't be a level. Weight in a distant band can pull a mark far out, and the centre too.", "Densities of states are of both spins, and are converged to about 5%, except beside narrow peaks and in dips. Those at the Fermi level are averaged over about 0.1 eV, so beside a steep edge they take in its tail.", "The rest of the states lies in shells that aren't named, such as most elements' outer s, or in no orbital, as between the atoms. Most metals' empty p shells aren't projected on, so their neighbours' counts and shares take in part of that weight.", "These states are calculated without spin–orbit coupling, which would split Sn 5p.", "The remaining notes are on the crystal's structure and ground state.", "r²SCAN puts the magnetic metals Cr, Fe and Co too low in energy beside many of their compounds, so one that has been made can seem unstable, most of all where that element is among its competing phases. r²SCAN puts grey tin, the reference for Sn, about 0.1 eV per atom too far below white tin, the metal (against the real difference in Mehl et al., arXiv:2010.07168). So a metal's formation energy can be about 0.1 eV too high for each Sn atom, as our fit to measured intermetallics also finds, with a wide scatter. That changes its energy above the hull only where elemental Sn is a competing phase.", "r²SCAN can give a metal moments that are too large, or that the real one lacks, and can choose the wrong order."], "caution": "The crystal's structure or ground state is in some doubt; see the notes after the results.", "structure": {"cell": {"a": 5.963}, "sites": [["Co", "8c", 0.25, 0.25, 0.25], ["Zn", "4a", 0, 0, 0], ["Sn", "4b", 0.5, 0.5, 0.5]], "relaxed_in": "r²SCAN", "starting_structure": "a calculated one from the Alexandria database"}, "values": {"filled_shells": {"Co 3d": {"electrons_per_atom": 8.1, "centre_eV": -1.65, "lower_mark_eV": -3.5, "upper_mark_eV": -0.6}, "Zn 3d": {"electrons_per_atom": 10.0, "centre_eV": -7.51, "lower_mark_eV": -7.7, "upper_mark_eV": -7.0}, "Sn 5s": {"electrons_per_atom": 1.4, "centre_eV": -8.75, "lower_mark_eV": -10.7, "upper_mark_eV": -4.9}, "Sn 5p": {"electrons_per_atom": 3.3, "centre_eV": -4.36, "lower_mark_eV": -7.5, "upper_mark_eV": -1.8}}, "states_at_the_fermi_level_per_eV_per_atom": 0.4, "mean_states_per_eV_per_atom_in_ranges_from_the_fermi_level": {"−1.5 to 0 eV": 1.55, "−0.3 to 0 eV": 0.52, "0 to 0.3 eV": 0.31, "0 to 1.5 eV": 0.47}, "shares_at_the_fermi_level_percent": {"Co 3d": 75, "Sn 5p": 12, "Sn 5s": 1, "Zn 3d": 1, "the rest": 12}, "states_at_the_fermi_level_per_eV_per_atom_of_its_element": {"Co 3d": 0.6, "Zn 3d": 0.015, "Sn 5s": 0.018, "Sn 5p": 0.19}}, "ground_state": {"method": "r²SCAN", "program": "our DFT code", "energy_above_hull_meV_per_atom": 117, "magnetic_order": "antiferromagnetic"}, "notes_on_the_results": {"notes": ["Within 1.5 eV of the Fermi level the density of states, per eV and atom and averaged over about 0.1 eV, is highest (2.38) at −1.40 eV. It stays above half of that from −1.93 to −0.48 eV, which reaches beyond those 1.5 eV. Within 1.5 eV of the Fermi level it is lowest (0.27) at +0.25 eV.", "The remaining notes are on the crystal's structure and ground state.", "In its magnetic order, a distortion strains the crystal by up to 2.4%, which is averaged out in the structure that is given."]}, "run_times": {"this_property": ["Our DFT code, r²SCAN single point with density of states (8 atoms, 384 k-points, 2,816-point k-mesh for the density of states, spin-polarised): 34 s on 16 vCPUs (AMD EPYC)."]}}